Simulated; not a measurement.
{"formula": "Sr2Zn3Al2", "space_group": "C2/m", "property": "orbital make-up of the electronic states", "method": {"name": "r²SCAN, with Löwdin's projections of the states", "program": "our DFT code", "known_error": "In our tests on 61 crystals, our DFT code and VASP agreed within 0.05 eV on a centre and 1 point on a share nine times in ten, but another choice of orbitals often changes a share by 10 to 60% of itself, and typically moves a centre by 0.1 eV, or by 0.3 for an early metal's d and 0.7 for a metal's p."}, "notes": ["Our DFT code projects the states on free atoms' orbitals, made orthogonal by Löwdin's method, and our own script averages over energy, so counts and shares are approximate.", "A shell's centre is the mean energy of the middle 80% of its filled states, over all its element's atoms, and its marks are the means around their 10% and 90% points. Its count includes its share of the bonds, so a formally empty shell has one too.", "In our tests against measurement (in arXiv:1505.05245 and arXiv:2007.11150), r²SCAN put the d states of Zn and Cd 1.6 to 3.2 eV too high.", "Energies are from the Fermi level, and states are counted down to −17 eV. A shell may have gaps between its marks, so its centre is a mean and needn't be a level. Weight in a distant band can pull a mark far out, and the centre too.", "Densities of states are of both spins, and are converged to about 5%, except beside narrow peaks and in dips. Those at the Fermi level are averaged over about 0.1 eV, so beside a steep edge they take in its tail.", "The rest of the states lies in shells that aren't named, such as most elements' outer s, or in no orbital, as between the atoms. Most metals' empty p shells aren't projected on, so their neighbours' counts and shares take in part of that weight.", "The empty d shell of Sr is projected on for the shares, and not for the counts.", "The d shell of Sr is wide enough to take in part of the neighbours' states, so its weight at the Fermi level can be too high."], "values": {"filled_shells": {"Zn 3d": {"electrons_per_atom": 10.0, "centre_eV": -7.54, "lower_mark_eV": -7.9, "upper_mark_eV": -7.3}, "Al 3p": {"electrons_per_atom": 3.3, "centre_eV": -2.4, "lower_mark_eV": -6.3, "upper_mark_eV": -0.5}}, "states_at_the_fermi_level_per_eV_per_atom": 0.4, "mean_states_per_eV_per_atom_in_ranges_from_the_fermi_level": {"−1.5 to 0 eV": 0.47, "−0.3 to 0 eV": 0.41, "0 to 0.3 eV": 0.39, "0 to 1.5 eV": 0.44}, "shares_at_the_fermi_level_percent": {"Sr 4d": 45, "Al 3p": 28, "Zn 3d": 1, "the rest": 26}, "states_at_the_fermi_level_per_eV_per_atom_of_its_element": {"Sr 4d": 0.62, "Zn 3d": 0.009, "Al 3p": 0.39}}, "structure": {"cell": {"a": 11.848, "b": 4.341, "c": 7.325, "beta": 121.68}, "sites": [["Sr", "4i", 0.3585, 0, 0.2456], ["Zn", "2a", 0, 0, 0], ["Zn", "4i", 0.1252, 0, 0.4215], ["Al", "4i", 0.3684, 0, 0.7857]], "relaxed_in": "r²SCAN", "starting_structure": "a calculated one from the Alexandria database"}, "ground_state": {"method": "r²SCAN", "program": "our DFT code", "energy_above_hull_meV_per_atom": 82, "magnetic_order": "none"}, "notes_on_the_results": {"notes": ["Within 1.5 eV of the Fermi level the density of states, per eV and atom and averaged over about 0.1 eV, is highest (0.58) at −1.25 eV. Within 1.5 eV of the Fermi level it is lowest (0.36) at −0.55 eV."]}, "run_times": {"this_property": ["Our DFT code, r²SCAN single point with density of states, 2 runs (7 atoms, 10×10×10 k-mesh, 18×18×18 k-mesh for the density of states): 52 s to 1.8 min each on 16 vCPUs.", "Of these, the runs added for the analysis of the shells (methods run: r²SCAN) used 14 vCPU-minutes.", "Of these, the runs added for the analysis of the Fermi level (methods run: r²SCAN) used 28 vCPU-minutes.", "A calculation may also rest on runs that weren't added for it."]}}